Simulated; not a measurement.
{"formula": "Bi2Fe4O9", "space_group": "Pbam", "property": "core-level shift in X-ray photoemission", "of": {"line": "Bi 4f", "reference": "bismuth, in space group 166"}, "method": {"name": "r²SCAN without a U or spin–orbit coupling, with a core electron taken out of one atom in a supercell of 60 atoms, and the valence electrons relaxed (ΔSCF). Our own script subtracts the reference crystal's result", "program": "VASP 6.6.1, with our DFT code and pydefect 0.10.1 for a charged supercell's images", "known_error": "Our only tests on magnets were ten lines of Fe, Co, Ni, NiO, Co₃Sn₂S₂, CuBi₂O₄ and VN (to which r²SCAN gives moments), of which divalent Cu's lay 1.5 eV below the measured one, and the others from 0.7 below to 0.4 above, while in ionic oxides without moments most lines were about 1 eV too high."}, "notes": ["The hole leaves the supercell charged. The screening part includes a correction of +0.34 eV for its periodic images, with the electrons' permittivity of 6.0 to 6.6 that our DFT code gives in PBEsol+U.", "Counted from the valence band's top, as the known error's measurements of such crystals are too, a shift tells as much of that top as of the atom's charge. Counted from the Fermi level, as most spectra are, the line would lie higher by up to that top's real distance from the conduction band. The top is r²SCAN's, whose error differs between kinds of state, so a small shift between two crystals with unlike tops may be the functional's.", "A positive shift is a higher binding energy than the reference's. The initial-state part is from the level's depth in the ground state, and the screening part is positive where the hole is screened less well than in the reference. Satellites, vibrations and surfaces are left out.", "The level's depth is from the crystal's own cell, and the screening part from two runs of the supercell with the same settings, with the hole and without. There the hole's atom is a species of its own, and the others may have softer PAW files.", "The reference was calculated at its measured structure.", "The remaining notes are on the crystal's structure and ground state.", "A non-collinear magnetic order, of which none was calculated, may be lower.", "In our tests on oxides, the gap in r²SCAN with a U missed measured ones by 0.5 eV on average, and was about as often too wide as too narrow.", "r²SCAN+U can choose the wrong magnetic order, or give one to a crystal that really has none."], "caution": "Some of these results are doubtful; see the notes after them.", "values": {"binding_energy_from_the_valence_band_top_eV": 157.62, "binding_energy_shift_eV": 0.62, "initial_state_part_eV": -0.54, "screening_part_eV": 1.16, "counted_from": "the valence band's top", "reference_counted_from": "the Fermi level"}, "structure": {"cell": {"a": 8.036, "b": 8.462, "c": 6.036}, "sites": [["Bi", "4g", 0.1796, 0.3245, 0], ["Fe", "4e", 0, 0, 0.2592], ["Fe", "4h", 0.1474, 0.6638, 0.5], ["O", "2d", 0, 0.5, 0.5], ["O", "4g", 0.1503, 0.0692, 0], ["O", "4h", 0.134, 0.0931, 0.5], ["O", "8i", 0.1304, 0.7938, 0.2415]], "relaxed_in": "r²SCAN+U (U = 2.5 eV on Fe)", "starting_structure": "a measured one from the Crystallography Open Database"}, "ground_state": {"method": "r²SCAN+U", "program": "our DFT code", "energy_above_hull_meV_per_atom": 0, "magnetic_order": "antiferromagnetic"}, "notes_on_the_results": {"notes": ["The spins were started in the crystal's antiferromagnetic order, but without its U. The reference, bismuth, is calculated with no moments allowed, so any shift includes what the moments themselves do.", "In the supercell of the reference, bismuth, the hole raises the Fermi level by 0.3 eV, so these energies may all be too low by up to that much.", "The remaining notes are on the crystal's structure and ground state.", "In its magnetic order, a distortion shifts atoms by up to 0.01 Å, which is averaged out in the structure that is given."]}, "run_times": {"this_property": ["Our DFT code, PBEsol+U DFPT permittivity and Born charges with their ground state (60 atoms, 24 k-points, 96-point k-mesh for the field's response in a reduced basis, spin-polarised): 29 min on 32 vCPUs (AMD EPYC).", "pydefect, image-charge correction: 2 s on 4 vCPUs (AMD EPYC).", "Its runs, timed or not, include those on its reference."]}}